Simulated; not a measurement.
{"formula": "Fe10AlB3", "space_group": "Fm-3m", "property": "electric field gradients and quadrupole couplings", "method": {"name": "r²SCAN", "program": "dft", "known_error": "In our tests on 74 crystals, none a known magnet or with a U, 83 quadrupole couplings lay typically 10% from the measured ones, but small ones can be far off, and in four salts with nearly degenerate d orbitals Fe's Mössbauer splittings were mostly 1.6 to 3 times too large."}, "notes": ["The gradients are for atoms at rest. Vzz is the tensor's principal value of largest size. A coupling is the size of eQVzz/h, for the isotope's tabulated quadrupole moment Q (Stone, IAEA, INDC(NDS)-0833, 2021). A site's number counts its element's sites in the structure's order.", "The gradients are those of the magnetic state, whose order, uneven filling of the orbitals or slight distortion can give a site a gradient or an asymmetry that the structure's symmetry forbids. Where it makes a site's atoms differ, the largest is given. An NQR line leaves out the hyperfine field of that order, which would split it.", "The remaining notes are on the crystal's structure and ground state.", "r²SCAN puts the magnetic metals Cr, Fe and Co too low in energy beside many of their compounds, so one that has been made can seem unstable, most of all where that element is among its competing phases.", "r²SCAN can give a metal moments that are too large, or that the real one lacks, and can choose the wrong order."], "caution": "Some of these results are doubtful; see the notes after them.", "values": {"sites": {"Fe1": {"Vzz_1e21_V_per_m2": 4.44, "asymmetry": 0.0}, "Fe2": {"Vzz_1e21_V_per_m2": -3.67, "asymmetry": 0.34}, "Al": {"Vzz_1e21_V_per_m2": 0.0}, "B": {"Vzz_1e21_V_per_m2": 0.29, "asymmetry": 0.0, "Vzz_axis": "along ⟨100⟩", "isotope": "11B", "quadrupole_coupling_size_MHz": 0.283, "highest_NQR_line_MHz": 0.142}}}, "structure": {"cell": {"a": 10.638}, "sites": [["Fe", "32f", 0.3852, 0.3852, 0.3852], ["Fe", "48h", 0, 0.1697, 0.1697], ["Al", "8c", 0.25, 0.25, 0.25], ["B", "24e", 0.2735, 0, 0]], "relaxed_in": "r²SCAN", "starting_structure": "a calculated one from the Alexandria database"}, "ground_state": {"method": "r²SCAN", "program": "dft", "energy_above_hull_meV_per_atom": 90, "magnetic_order": "ferromagnetic"}, "notes_on_the_results": {"notes": ["Among the atoms of B, Vzz lies along 3 different directions.", "By Löwdin's projections, B's p orbital along the axis of Vzz holds 1.00 electrons, and the two across it 1.03 each on average. These counts move charge from anions to cations, so they compare only between sites with like neighbours, and to about 0.03 electron. In our tests an imbalance of under 0.2 electron followed the gradient poorly.", "At Fe1 and Fe2, a coarser mesh of k-points may change the gradient by up to a quarter, or by 0.04 × 10²¹ V/m² where it is small."]}, "run_times": {"this_property": ["r²SCAN single point with electric field gradients, 2 runs (28 atoms, spin-polarised): 33 s (6×6×6 k-mesh) and 43 s (7×7×7 k-mesh) on 16 vCPUs (AMD EPYC).", "r²SCAN single point (28 atoms, 7×7×7 k-mesh, spin-polarised): 41 s on 16 vCPUs (AMD EPYC).", "Together these used 31 vCPU-minutes."]}}